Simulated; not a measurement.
{"formula": "Ca3NiGa2", "space_group": "Pnma", "property": "orbital make-up of the electronic states", "method": {"name": "r²SCAN, with Löwdin's projections of the states", "program": "our DFT code", "known_error": "In our tests on 61 crystals, our DFT code and VASP agreed within 0.05 eV on a centre and 1 point on a share nine times in ten, but another choice of orbitals often changes a share by 10 to 60% of itself, and typically moves a centre by 0.1 eV, or by 0.3 for an early metal's d and 0.7 for a metal's p."}, "notes": ["Our DFT code projects the states on free atoms' orbitals, made orthogonal by Löwdin's method, and our own script averages over energy, so counts and shares are approximate.", "A shell's centre is the mean energy of the middle 80% of its filled states, over all its element's atoms, and its marks are the means around their 10% and 90% points. Its count includes its share of the bonds, so a formally empty shell has one too.", "Energies are from the Fermi level, and states are counted down to −12 eV, or −17 for Ga 4s and Ga 4p. A shell may have gaps between its marks, so its centre is a mean and needn't be a level. Weight in a distant band can pull a mark far out, and the centre too.", "Densities of states are of both spins, and are converged to about 5%, except beside narrow peaks and in dips. Those at the Fermi level are averaged over about 0.1 eV, so beside a steep edge they take in its tail.", "The rest of the states lies in shells that aren't named, such as most elements' outer s, or in no orbital, as between the atoms. Most metals' empty p shells aren't projected on, so their neighbours' counts and shares take in part of that weight.", "The empty d shell of Ca is projected on for the shares, and not for the counts.", "The d shell of Ca is wide enough to take in part of the neighbours' states, so its weight at the Fermi level can be too high."], "values": {"filled_shells": {"Ni 3d": {"electrons_per_atom": 9.0, "centre_eV": -1.76, "lower_mark_eV": -2.4, "upper_mark_eV": -1.0}, "Ga 4s": {"electrons_per_atom": 1.6, "centre_eV": -6.1, "lower_mark_eV": -7.2, "upper_mark_eV": -2.8}, "Ga 4p": {"electrons_per_atom": 3.1, "centre_eV": -1.59, "lower_mark_eV": -3.1, "upper_mark_eV": -0.2}}, "states_at_the_fermi_level_per_eV_per_atom": 0.73, "mean_states_per_eV_per_atom_in_ranges_from_the_fermi_level": {"−1.5 to 0 eV": 0.68, "−0.3 to 0 eV": 0.68, "0 to 0.3 eV": 0.73, "0 to 1.5 eV": 0.67}, "shares_at_the_fermi_level_percent": {"Ga 4p": 48, "Ca 3d": 30, "Ni 3d": 13, "Ga 4s": 1, "the rest": 8}, "states_at_the_fermi_level_per_eV_per_atom_of_its_element": {"Ca 3d": 0.44, "Ni 3d": 0.59, "Ga 4s": 0.025, "Ga 4p": 1.05}}, "structure": {"cell": {"a": 11.828, "b": 4.225, "c": 12.077}, "sites": [["Ca", "4c", 0.0609, 0.25, 0.1207], ["Ca", "4c", 0.2073, 0.25, 0.7973], ["Ca", "4c", 0.3893, 0.25, 0.0554], ["Ni", "4c", 0.123, 0.25, 0.3638], ["Ga", "4c", 0.2882, 0.25, 0.4851], ["Ga", "4c", 0.4596, 0.25, 0.8112]], "relaxed_in": "r²SCAN", "starting_structure": "a calculated one from the Alexandria database"}, "ground_state": {"method": "r²SCAN", "program": "our DFT code", "energy_above_hull_meV_per_atom": 49, "magnetic_order": "none"}, "notes_on_the_results": {"notes": ["Within 1.5 eV of the Fermi level the density of states, per eV and atom and averaged over about 0.1 eV, is highest (1.06) at the lower end of that range. Within 1.5 eV of the Fermi level it is lowest (0.49) at +1.25 eV."]}, "run_times": {"this_property": ["Our DFT code, r²SCAN single point with density of states, 2 runs (24 atoms, 81 k-points, 576-point k-mesh for the density of states): 2.0 to 2.2 min each on 16 vCPUs (Intel Xeon).", "Of these, the runs added for the analysis of the shells (methods run: r²SCAN) used 35 vCPU-minutes.", "Of these, the runs added for the analysis of the Fermi level (methods run: r²SCAN) used 33 vCPU-minutes.", "A calculation may also rest on runs that weren't added for it."]}}